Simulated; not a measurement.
{"series": "Defects on Ga's site in GaAs, at a charge of 0, as scatterers of heat", "what_changes": "the guest", "about": "These values are gathered from the members' own records, and the series may have further members that aren't given here. A pair of members is compared in the methods that have both. The methods disagree on it if two put it in opposite orders, each by more than any stated margin, and it's otherwise too close to tell if one is within that margin. Signs are counted likewise. A percentage is null where the mean size is within the margin. Agreement between methods doesn't show that they're right.", "quantities": [{"quantity": "the thermal resistivity that 1e20 defects per cm³ add at 300 K, in m K/kW", "methods_and_checks": ["Each value is from VASP's force constants in that method, our T-matrix for one defect, and phono3py's Boltzmann equation, with our own sum over the three lowest branches. HSE06 and PBEsol take part of their force constants from r²SCAN, so the three aren't independent. Scattering by free carriers is left out, and for dopants that give them the measured added resistivity is typically four times r²SCAN's. For other impurities r²SCAN's is typically off by a factor of 1.6, either way. Both missed our pass mark of 1.5. Defects nearly always lower the conductivity, so the tally of signs says little here."], "members": [{"member": "B", "r²SCAN": 8.5, "HSE06": 8.17, "PBEsol": 8.75}, {"member": "C", "note": "It's rough in HSE06 and PBEsol, for a reason that its own record gives.", "r²SCAN": 13.0, "HSE06": 11.3, "PBEsol": 9.82}, {"member": "Al", "r²SCAN": 3.6, "HSE06": 3.28, "PBEsol": 3.15}, {"member": "P", "note": "It's rough in HSE06 and PBEsol, for a reason that its own record gives.", "r²SCAN": 36.0, "HSE06": 37.4, "PBEsol": 34.7}, {"member": "Sc", "r²SCAN": 14.4, "HSE06": 13.7, "PBEsol": 18.9}, {"member": "Ti", "r²SCAN": 12.5}, {"member": "V", "r²SCAN": 5.81, "HSE06": 5.79, "PBEsol": 8.11}, {"member": "Cr", "note": "It's rough in r²SCAN and PBEsol, for a reason that its own record gives.", "r²SCAN": 32.4, "PBEsol": 35.7}, {"member": "Fe", "r²SCAN": 4.07, "HSE06": 4.74, "PBEsol": 6.0}, {"member": "Ni", "note": "It's rough in HSE06, for a reason that its own record gives.", "r²SCAN": 3.74, "HSE06": 12.2, "PBEsol": 6.15}, {"member": "Y", "r²SCAN": 22.0, "HSE06": 20.6, "PBEsol": 26.2}, {"member": "Zr", "r²SCAN": 37.6, "HSE06": 25.3}, {"member": "Nb", "r²SCAN": 7.95, "HSE06": 8.34, "PBEsol": 10.7}, {"member": "Sb", "note": "It's rough in every method, for a reason that its own record gives.", "r²SCAN": 33.5, "HSE06": 33.3, "PBEsol": 33.4}, {"member": "La", "note": "It's rough in r²SCAN and HSE06, for a reason that its own record gives. In r²SCAN the guest has moved 0.9 Å off the site of the Ga that it replaces, so it isn't a plain substitution.", "r²SCAN": 34.0, "HSE06": 33.5, "PBEsol": 33.7}, {"member": "Gd", "r²SCAN": 26.5, "HSE06": 25.1, "PBEsol": 30.9}, {"member": "Er", "r²SCAN": 24.5, "HSE06": 23.6, "PBEsol": 28.8}, {"member": "Hf", "note": "It's rough in r²SCAN and HSE06, for a reason that its own record gives.", "r²SCAN": 21.9, "HSE06": 21.4}, {"member": "Ta", "r²SCAN": 14.1, "HSE06": 14.7, "PBEsol": 17.8}, {"member": "W", "note": "It's rough in r²SCAN and HSE06, for a reason that its own record gives.", "r²SCAN": 15.1, "HSE06": 13.1}, {"member": "Re", "r²SCAN": 9.42, "HSE06": 9.42, "PBEsol": 12.0}, {"member": "Ir", "note": "It's rough in r²SCAN, for a reason that its own record gives.", "r²SCAN": 40.3}, {"member": "Au", "note": "It's rough in r²SCAN and PBEsol, for a reason that its own record gives.", "r²SCAN": 33.2, "PBEsol": 32.2}, {"member": "Bi", "r²SCAN": 28.2, "HSE06": 27.4, "PBEsol": 30.2}], "agreement": {"all methods": {"on_each_member's_sign": {"agree": 22, "disagree": 0}, "on_each_pair's_order": {"agree": 203, "disagree": 22}}, "HSE06 against r²SCAN": {"on_each_member's_sign": {"agree": 20, "disagree": 0}, "on_each_pair's_order": {"agree": 175, "disagree": 15}, "mean_difference": -0.578, "mean_absolute_difference_as_percent_of_the_mean_size": 9.5, "mean_absolute_difference_in_changes_between_members_as_percent_of_their_mean_size": 21.5}, "PBEsol against r²SCAN": {"on_each_member's_sign": {"agree": 19, "disagree": 0}, "on_each_pair's_order": {"agree": 162, "disagree": 9}, "mean_difference": 1.7, "mean_absolute_difference_as_percent_of_the_mean_size": 12.7, "mean_absolute_difference_in_changes_between_members_as_percent_of_their_mean_size": 18.7}}}, {"quantity": "the fall in the conductivity, as a mean over directions, at 300 K with 1e20 defects per cm³, in per cent", "methods_and_checks": ["Each value is from VASP's force constants in that method, our T-matrix for one defect, and phono3py's Boltzmann equation, with our own sum over the three lowest branches. HSE06 and PBEsol take part of their force constants from r²SCAN, so the three aren't independent. Scattering by free carriers is left out, and for dopants that give them the measured added resistivity is typically four times r²SCAN's. For other impurities r²SCAN's is typically off by a factor of 1.6, either way. Both missed our pass mark of 1.5. Defects nearly always lower the conductivity, so the tally of signs says little here."], "members": [{"member": "B", "r²SCAN": 26.8, "HSE06": 27.7, "PBEsol": 24.4}, {"member": "C", "note": "It's rough in HSE06 and PBEsol, for a reason that its own record gives.", "r²SCAN": 35.9, "HSE06": 34.7, "PBEsol": 26.6}, {"member": "Al", "r²SCAN": 13.5, "HSE06": 13.3, "PBEsol": 10.4}, {"member": "P", "note": "It's rough in HSE06 and PBEsol, for a reason that its own record gives.", "r²SCAN": 60.9, "HSE06": 63.7, "PBEsol": 56.2}, {"member": "Sc", "r²SCAN": 38.4, "HSE06": 39.2, "PBEsol": 41.2}, {"member": "Ti", "r²SCAN": 35.0}, {"member": "V", "r²SCAN": 20.0, "HSE06": 21.4, "PBEsol": 23.0}, {"member": "Cr", "note": "It's rough in r²SCAN and PBEsol, for a reason that its own record gives.", "r²SCAN": 58.3, "PBEsol": 56.9}, {"member": "Fe", "r²SCAN": 14.9, "HSE06": 18.2, "PBEsol": 18.1}, {"member": "Ni", "note": "It's rough in HSE06, for a reason that its own record gives.", "r²SCAN": 13.9, "HSE06": 36.5, "PBEsol": 18.5}, {"member": "Y", "r²SCAN": 48.7, "HSE06": 49.2, "PBEsol": 49.2}, {"member": "Zr", "r²SCAN": 61.9, "HSE06": 54.3}, {"member": "Nb", "r²SCAN": 25.6, "HSE06": 28.1, "PBEsol": 28.3}, {"member": "Sb", "note": "It's rough in every method, for a reason that its own record gives.", "r²SCAN": 59.1, "HSE06": 61.0, "PBEsol": 55.2}, {"member": "La", "note": "It's rough in r²SCAN and HSE06, for a reason that its own record gives. In r²SCAN the guest has moved 0.9 Å off the site of the Ga that it replaces, so it isn't a plain substitution.", "r²SCAN": 59.5, "HSE06": 61.1, "PBEsol": 55.4}, {"member": "Gd", "r²SCAN": 53.4, "HSE06": 54.0, "PBEsol": 53.3}, {"member": "Er", "r²SCAN": 51.4, "HSE06": 52.5, "PBEsol": 51.5}, {"member": "Hf", "note": "It's rough in r²SCAN and HSE06, for a reason that its own record gives.", "r²SCAN": 48.6, "HSE06": 50.1}, {"member": "Ta", "r²SCAN": 37.9, "HSE06": 40.8, "PBEsol": 39.7}, {"member": "W", "note": "It's rough in r²SCAN and HSE06, for a reason that its own record gives.", "r²SCAN": 39.4, "HSE06": 38.0}, {"member": "Re", "r²SCAN": 28.9, "HSE06": 30.7, "PBEsol": 30.8}, {"member": "Ir", "note": "It's rough in r²SCAN, for a reason that its own record gives.", "r²SCAN": 63.5}, {"member": "Au", "note": "It's rough in r²SCAN and PBEsol, for a reason that its own record gives.", "r²SCAN": 58.9, "PBEsol": 54.3}, {"member": "Bi", "r²SCAN": 54.9, "HSE06": 56.2, "PBEsol": 52.7}], "agreement": {"margin": 1.0, "all methods": {"on_each_member's_sign": {"agree": 22, "disagree": 0}, "on_each_pair's_order": {"agree": 195, "disagree": 14, "too_close_to_tell": 16}}, "HSE06 against r²SCAN": {"on_each_member's_sign": {"agree": 20, "disagree": 0}, "on_each_pair's_order": {"agree": 172, "disagree": 9, "too_close_to_tell": 9}, "mean_difference": 1.86, "mean_absolute_difference_as_percent_of_the_mean_size": 7.3, "mean_absolute_difference_in_changes_between_members_as_percent_of_their_mean_size": 21.5}, "PBEsol against r²SCAN": {"on_each_member's_sign": {"agree": 19, "disagree": 0}, "on_each_pair's_order": {"agree": 154, "disagree": 4, "too_close_to_tell": 13}, "mean_difference": -0.8, "mean_absolute_difference_as_percent_of_the_mean_size": 7.4, "mean_absolute_difference_in_changes_between_members_as_percent_of_their_mean_size": 20.6}}}, {"quantity": "the guest's mean stiffness against being moved alone, as a change in per cent from that of the atom that it replaces", "methods_and_checks": ["Each value is from VASP's force constants in that method, our T-matrix for one defect, and phono3py's Boltzmann equation, with our own sum over the three lowest branches. HSE06 and PBEsol take part of their force constants from r²SCAN, so the three aren't independent. Scattering by free carriers is left out, and for dopants that give them the measured added resistivity is typically four times r²SCAN's. For other impurities r²SCAN's is typically off by a factor of 1.6, either way. Both missed our pass mark of 1.5."], "members": [{"member": "B", "r²SCAN": -1.0, "HSE06": 4.0, "PBEsol": 4.0}, {"member": "C", "note": "It's rough in HSE06 and PBEsol, for a reason that its own record gives.", "r²SCAN": -19.0, "HSE06": -10.0, "PBEsol": -6.0}, {"member": "Al", "r²SCAN": 7.0, "HSE06": 4.0, "PBEsol": 4.0}, {"member": "P", "note": "It's rough in HSE06 and PBEsol, for a reason that its own record gives.", "r²SCAN": -27.0, "HSE06": -23.0, "PBEsol": -21.0}, {"member": "Sc", "r²SCAN": 7.0, "HSE06": 3.0, "PBEsol": 3.0}, {"member": "Ti", "r²SCAN": 16.0}, {"member": "V", "r²SCAN": 23.0, "HSE06": 17.0, "PBEsol": 27.0}, {"member": "Cr", "note": "It's rough in r²SCAN and PBEsol, for a reason that its own record gives.", "r²SCAN": 4.0, "PBEsol": 13.0}, {"member": "Fe", "r²SCAN": -5.0, "HSE06": -10.0, "PBEsol": 0.0}, {"member": "Ni", "note": "It's rough in HSE06, for a reason that its own record gives.", "r²SCAN": -6.0, "HSE06": -14.0, "PBEsol": 0.0}, {"member": "Y", "r²SCAN": 8.0, "HSE06": 4.0, "PBEsol": 5.0}, {"member": "Zr", "r²SCAN": 28.0, "HSE06": 24.0}, {"member": "Nb", "r²SCAN": 45.0, "HSE06": 38.0, "PBEsol": 49.0}, {"member": "Sb", "note": "It's rough in every method, for a reason that its own record gives.", "r²SCAN": -12.0, "HSE06": -12.0, "PBEsol": -10.0}, {"member": "La", "note": "It's rough in r²SCAN and HSE06, for a reason that its own record gives. In r²SCAN the guest has moved 0.9 Å off the site of the Ga that it replaces, so it isn't a plain substitution.", "r²SCAN": -1.0, "HSE06": -4.0, "PBEsol": -3.0}, {"member": "Gd", "r²SCAN": 10.0, "HSE06": 6.0, "PBEsol": 8.0}, {"member": "Er", "r²SCAN": 14.0, "HSE06": 9.0, "PBEsol": 10.0}, {"member": "Hf", "note": "It's rough in r²SCAN and HSE06, for a reason that its own record gives.", "r²SCAN": 42.0, "HSE06": 38.0}, {"member": "Ta", "r²SCAN": 64.0, "HSE06": 56.0, "PBEsol": 69.0}, {"member": "W", "note": "It's rough in r²SCAN and HSE06, for a reason that its own record gives.", "r²SCAN": 92.0, "HSE06": 93.0}, {"member": "Re", "r²SCAN": 116.0, "HSE06": 110.0, "PBEsol": 125.0}, {"member": "Ir", "note": "It's rough in r²SCAN, for a reason that its own record gives.", "r²SCAN": 65.0}, {"member": "Au", "note": "It's rough in r²SCAN and PBEsol, for a reason that its own record gives.", "r²SCAN": -33.0, "PBEsol": -24.0}, {"member": "Bi", "r²SCAN": -1.0, "HSE06": -2.0, "PBEsol": -3.0}], "agreement": {"margin": 2.0, "all methods": {"on_each_member's_sign": {"agree": 17, "disagree": 0, "too_close_to_tell": 5}, "on_each_pair's_order": {"agree": 196, "disagree": 11, "too_close_to_tell": 18}}, "HSE06 against r²SCAN": {"on_each_member's_sign": {"agree": 17, "disagree": 0, "too_close_to_tell": 3}, "on_each_pair's_order": {"agree": 171, "disagree": 1, "too_close_to_tell": 18}, "mean_difference": -2.65, "mean_absolute_difference_as_percent_of_the_mean_size": 17.2, "mean_absolute_difference_in_changes_between_members_as_percent_of_their_mean_size": 12.4}, "PBEsol against r²SCAN": {"on_each_member's_sign": {"agree": 14, "disagree": 0, "too_close_to_tell": 5}, "on_each_pair's_order": {"agree": 149, "disagree": 10, "too_close_to_tell": 12}, "mean_difference": 3.0, "mean_absolute_difference_as_percent_of_the_mean_size": 24.1, "mean_absolute_difference_in_changes_between_members_as_percent_of_their_mean_size": 17.5}}}]}